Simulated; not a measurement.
{"material": "amorphous SiO₂/largely crystalline HfO₂ with an oxide layer of 75% Zr and 25% P", "family": "dipole layers between amorphous silica and largely crystalline hafnia", "design": {"dopant": "P", "codopant": "Zr", "share": 75}, "added_cations_1e14_per_cm2": {"P": 1.81, "Zr": 5.44}, "method": "Learned potentials made this structure. NEP89 quenched the two films, and PET-MAD relaxed them, and then, with every mass set to 25 u, melted the middle of the stack at 5000 K, held it at 3200 K for 4.5 ps, cooled it to 1400 K in 9 ps and then to 100 K, and relaxed it. r²SCAN at 500 eV (PAW, Γ point, dipole correction) then relaxed it for up to 12 steps, towards 0.12 eV/Å. Atoms tagged 0 stayed where the potentials put them, and those tagged 2 moved as one body. The undoped stacks' and crystalline oxides' values were calculated beforehand in the DFT code, with the same PAW files. A threshold shift is the vacuum step of a blank, which is the same stack with a layer of HfO₂, less this stack's. In trials with P alone, no chain of bonds joined the silica to the hafnia in 3 of 16 cells. The shift of such a cell is that of two separate faces with the oxide between them, and not of a bonded gate stack.", "check_against_measurements": "This method missed its check: for six elements, differences between mean shifts were 0.32 V off, where 0.25 was allowed and predicting no change gives 0.44. That supports a large change's direction, and not its size. The other quantities are unchecked. No measured shift was compared for P. No measured shift was compared for Zr.", "limits": "There is no silicon channel, gate metal or fixed charge, and the layer was put at the interface by hand. The potentials have no explicit long-range electrostatics. PET-MAD's energies favour large dipoles more than r²SCAN's do, so it probably exaggerates differences between layers. The slab's free faces can set its gap. The melt's height is fixed by an assumed volume for each oxide, which the added thickness mostly repeats.", "note": "This is one small glass. Its step scatters from glass to glass by 0.6 to 1.2 V, depending on the layer, so only the mean of many is a prediction. A state's shares are as the DFT code divides it among the atoms, and another division would give other shares.", "zero_of_the_shifts": "The blank only adds HfO₂ to HfO₂, which should shift nothing, yet its vacuum step lies 0.26 ± 0.05 V from that of the stack with no layer, for an unknown cause. So the zero of these shifts is unsure by about that much, and those from the blank were mostly more negative than the measured ones. This layer's mean shift is negative from the blank and positive from the stack with no layer, so the calculation doesn't show which way it moves a threshold.", "threshold_shift_of_all_cells_V": {"mean": -0.114, "standard_error": 0.075, "cells": 125, "mean_from_the_stack_with_no_layer": 0.138}, "r2SCAN": {"vacuum_step_hafnia_less_silica_eV": -0.576, "slab_gap_eV": 3.891, "highest_filled_state_shares": {"O": 0.95, "Si": 0.0, "Hf": 0.05, "P": 0.0, "Zr": 0.0}, "lowest_empty_state_shares": {"O": 0.28, "Si": 0.01, "Hf": 0.02, "P": 0.02, "Zr": 0.67}, "threshold_shift_V": -0.198, "largest_force_left_eV_per_angstrom": 0.086, "dopants": {"P": {"effective_coordination_number": 3.96, "oxygen_bond_angstrom": 1.536, "share_of_its_oxygens_on_Si": 0.12, "share_of_its_oxygens_on_Hf": 0.25}, "Zr": {"effective_coordination_number": 4.66, "oxygen_bond_angstrom": 2.05, "share_of_its_oxygens_on_Si": 0.35, "share_of_its_oxygens_on_Hf": 0.46}}, "Si_O_Si_bridges": 43, "oxygens_on_one_Si": 10, "O_O_bonds": 0}, "structure_from_the_learned_potentials": {"cell_angstrom": [10.5, 10.5, 30.0], "elements": "O O O O O O Si O O O O Si O Si O O O O O O Si Si O O O Si O O Si Si O O Si O O O Si Si O O O Si O Si O Si O O O O O Si Si Si O O Si Si O Si O Si O Si O O O Si O O O Si O O O Hf O O O Hf Hf Hf O O O Hf Hf O O O O O O O O O O O Hf O O Hf O Hf O Hf O O Hf Hf O O Hf O O Hf Hf Hf O O O O O Hf Hf Hf O O O O O O Hf O O O Hf Hf O O Hf Hf O O P O O O O O O O O Zr Zr O Zr O O O O P O Zr Zr Zr O O O", "tags": "1000110101101101010001000110101111010011010010111001100011011011001000101211222212112122121222211111122121122121211221122221211112122112111222121111111111111111111111111", "positions_angstrom": [[10.158, 8.33, 15.578], [0.661, 9.747, 8.441], [6.392, 0.08, 6.176], [7.056, 6.276, 8.066], [9.404, 0.994, 12.072], [6.549, 4.483, 9.964], [3.548, 4.322, 8.688], [1.049, 10.172, 10.95], [1.014, 5.761, 5.818], [2.987, 6.87, 12.038], [7.126, 0.585, 15.37], [2.032, 4.522, 6.117], [5.692, 7.678, 12.77], [6.649, 9.449, 10.213], [0.21, 8.219, 6.323], [8.759, 2.167, 9.748], [8.786, 9.761, 7.166], [3.339, 5.593, 9.74], [6.623, 9.384, 8.59], [3.448, 2.837, 9.335], [7.683, 5.137, 8.997], [5.025, 9.151, 12.526], [4.848, 4.446, 7.718], [6.923, 8.059, 6.24], [3.56, 4.6, 5.465], [10.422, 5.716, 9.692], [5.103, 4.113, 12.269], [0.083, 6.417, 8.229], [1.822, 9.698, 9.599], [8.781, 2.547, 8.19], [7.383, 8.104, 10.812], [1.98, 4.531, 12.425], [2.498, 6.81, 10.484], [3.585, 9.523, 13.065], [0.452, 0.403, 6.062], [9.95, 3.996, 12.623], [10.4, 6.648, 6.619], [6.131, 1.59, 6.743], [0.451, 4.22, 10.144], [8.28, 8.068, 13.278], [1.228, 3.154, 5.668], [0.746, 3.742, 11.698], [7.602, 1.926, 7.302], [0.953, 1.858, 6.629], [2.579, 8.252, 9.742], [5.069, 4.354, 6.112], [8.83, 5.762, 9.985], [5.187, 9.465, 10.937], [7.47, 2.93, 11.903], [2.431, 1.623, 7.238], [10.278, 2.245, 7.683], [0.549, 0.746, 12.067], [8.208, 1.611, 11.151], [3.51, 1.493, 8.431], [5.62, 2.829, 5.791], [5.017, 1.381, 7.897], [7.227, 7.362, 12.279], [6.526, 4.288, 11.575], [8.871, 6.285, 6.133], [2.265, 5.957, 13.186], [1.187, 2.185, 11.668], [7.275, 6.494, 6.474], [7.344, 5.653, 12.219], [0.103, 6.807, 15.187], [2.263, 4.556, 7.729], [8.531, 4.134, 8.058], [7.281, 0.358, 10.741], [10.399, 9.663, 6.995], [6.222, 5.468, 5.719], [3.064, 0.186, 9.24], [0.875, 6.617, 10.631], [7.186, 9.444, 7.055], [9.457, 0.204, 16.297], [4.067, 10.241, 24.523], [0.95, 6.684, 13.785], [9.261, 7.414, 20.089], [9.303, 2.594, 22.521], [7.563, 7.801, 24.477], [7.569, 10.243, 24.525], [5.814, 3.842, 24.105], [5.894, 1.857, 19.931], [7.566, 1.183, 23.0], [4.565, 0.176, 15.389], [10.237, 1.228, 18.513], [4.064, 2.548, 24.472], [0.215, 9.978, 17.793], [4.069, 6.428, 22.999], [9.316, 0.064, 22.711], [7.272, 8.381, 15.936], [4.063, 4.991, 24.531], [9.644, 9.072, 19.138], [2.309, 2.588, 22.52], [0.569, 4.988, 24.535], [9.311, 7.842, 22.52], [5.818, 0.065, 22.708], [5.413, 0.599, 18.537], [5.326, 6.372, 18.815], [2.44, 8.331, 15.408], [2.349, 2.299, 20.421], [7.095, 5.563, 16.954], [10.011, 3.884, 19.638], [5.818, 9.093, 24.097], [5.812, 2.591, 22.517], [3.858, 5.046, 19.192], [7.564, 4.993, 24.535], [9.338, 2.169, 20.163], [2.106, 4.211, 19.914], [0.559, 2.546, 24.476], [9.313, 3.843, 24.11], [5.755, 7.596, 20.394], [5.818, 5.312, 22.715], [4.168, 8.962, 20.027], [7.566, 6.431, 23.005], [3.911, 6.465, 20.861], [1.864, 9.394, 18.998], [2.32, 9.09, 24.098], [0.57, 6.425, 23.003], [2.224, 2.582, 16.8], [7.827, 2.329, 18.549], [2.325, 7.837, 22.513], [7.558, 2.55, 24.478], [4.073, 7.799, 24.471], [9.317, 5.316, 22.723], [2.372, 7.86, 20.299], [4.066, 1.179, 22.998], [0.657, 5.0, 18.399], [7.591, 1.362, 20.904], [7.527, 6.668, 20.897], [0.633, 1.409, 20.889], [0.574, 7.796, 24.47], [2.929, 2.549, 14.939], [2.317, 5.31, 22.713], [9.317, 9.094, 24.103], [2.385, 6.646, 18.618], [9.712, 6.305, 18.561], [0.567, 10.237, 24.528], [6.213, 7.596, 17.373], [3.739, 10.127, 18.329], [0.608, 6.931, 20.822], [2.314, 0.062, 22.709], [0.565, 1.178, 23.002], [2.315, 3.842, 24.105], [8.585, 3.06, 15.281], [5.818, 7.84, 22.513], [5.806, 0.634, 14.613], [1.011, 6.168, 16.396], [2.837, 1.708, 18.533], [4.069, 1.331, 20.877], [0.373, 3.327, 17.052], [5.172, 3.831, 16.215], [5.551, 2.01, 14.007], [2.854, 4.471, 17.417], [6.086, 10.128, 13.416], [2.561, 10.165, 14.683], [8.547, 4.437, 13.948], [4.324, 8.473, 17.296], [8.479, 9.336, 14.892], [0.986, 0.238, 13.541], [9.309, 5.872, 14.964], [1.97, 0.343, 16.617], [3.233, 5.544, 14.44], [6.019, 5.092, 16.012], [6.926, 8.411, 19.02], [4.398, 3.699, 14.162], [3.0, 6.808, 16.458], [8.967, 2.08, 16.955], [5.013, 6.316, 16.078], [5.038, 3.588, 19.614], [6.449, 4.911, 14.532]]}, "structure_after_r2SCAN": {"cell_angstrom": [10.5, 10.5, 30.0], "elements": "O O O O O O Si O O O O Si O Si O O O O O O Si Si O O O Si O O Si Si O O Si O O O Si Si O O O Si O Si O Si O O O O O Si Si Si O O Si Si O Si O Si O Si O O O Si O O O Si O O O Hf O O O Hf Hf Hf O O O Hf Hf O O O O O O O O O O O Hf O O Hf O Hf O Hf O O Hf Hf O O Hf O O Hf Hf Hf O O O O O Hf Hf Hf O O O O O O Hf O O O Hf Hf O O Hf Hf O O P O O O O O O O O Zr Zr O Zr O O O O P O Zr Zr Zr O O O", "tags": "1000110101101101010001000110101111010011010010111001100011011011001000101211222212112122121222211111122121122121211221122221211112122112111222121111111111111111111111111", "positions_angstrom": [[10.187, 8.079, 15.568], [0.661, 9.747, 8.441], [6.392, 0.08, 6.176], [7.056, 6.276, 8.066], [9.405, 0.906, 12.026], [6.555, 4.406, 9.908], [3.548, 4.322, 8.688], [1.036, 10.051, 10.914], [1.014, 5.761, 5.818], [3.008, 6.773, 12.006], [7.121, 0.385, 15.288], [2.032, 4.522, 6.117], [5.728, 7.496, 12.666], [6.672, 9.366, 10.197], [0.21, 8.219, 6.323], [8.747, 2.106, 9.728], [8.786, 9.761, 7.166], [3.376, 5.592, 9.714], [6.623, 9.384, 8.59], [3.448, 2.837, 9.335], [7.683, 5.137, 8.997], [5.045, 8.959, 12.439], [4.848, 4.446, 7.718], [6.923, 8.059, 6.24], [3.56, 4.6, 5.465], [10.429, 5.68, 9.67], [5.056, 3.929, 12.131], [0.083, 6.417, 8.229], [1.841, 9.662, 9.571], [8.781, 2.547, 8.19], [7.411, 8.007, 10.737], [2.006, 4.398, 12.28], [2.509, 6.78, 10.459], [3.591, 9.322, 12.92], [0.452, 0.403, 6.062], [9.972, 3.856, 12.491], [10.4, 6.648, 6.619], [6.131, 1.59, 6.743], [0.457, 4.164, 10.036], [8.364, 7.855, 13.147], [1.228, 3.154, 5.668], [0.762, 3.625, 11.566], [7.602, 1.926, 7.302], [0.953, 1.858, 6.629], [2.586, 8.213, 9.7], [5.069, 4.354, 6.112], [8.84, 5.742, 9.982], [5.198, 9.326, 10.866], [7.468, 2.837, 11.877], [2.431, 1.623, 7.238], [10.278, 2.245, 7.683], [0.544, 0.648, 11.998], [8.206, 1.528, 11.124], [3.51, 1.493, 8.431], [5.62, 2.829, 5.791], [5.017, 1.381, 7.897], [7.267, 7.202, 12.177], [6.505, 4.174, 11.514], [8.871, 6.285, 6.133], [2.28, 5.795, 13.093], [1.186, 2.065, 11.527], [7.275, 6.494, 6.474], [7.336, 5.512, 12.13], [0.143, 6.564, 15.117], [2.263, 4.556, 7.729], [8.531, 4.134, 8.058], [7.271, 0.275, 10.752], [10.399, 9.663, 6.995], [6.222, 5.468, 5.719], [3.064, 0.186, 9.24], [0.894, 6.555, 10.617], [7.186, 9.444, 7.055], [9.45, -0.096, 16.09], [4.236, 9.539, 24.224], [0.965, 6.515, 13.689], [9.356, 6.854, 19.813], [9.473, 1.892, 22.223], [7.733, 7.099, 24.179], [7.738, 9.541, 24.227], [5.984, 3.14, 23.807], [6.179, 1.379, 19.648], [7.735, 0.481, 22.702], [4.558, -0.027, 15.266], [10.22, 0.709, 18.293], [4.234, 1.846, 24.174], [0.287, 9.48, 17.476], [4.239, 5.726, 22.701], [9.486, -0.638, 22.413], [7.282, 8.162, 15.756], [4.233, 4.289, 24.232], [9.808, 8.486, 18.828], [2.479, 1.886, 22.222], [0.739, 4.286, 24.237], [9.481, 7.14, 22.221], [5.988, -0.637, 22.41], [5.713, 0.089, 18.3], [5.439, 5.846, 18.474], [2.51, 8.127, 15.317], [2.545, 1.795, 20.141], [7.201, 5.305, 16.652], [10.19, 3.341, 19.499], [5.988, 8.391, 23.799], [5.981, 1.889, 22.219], [3.988, 4.489, 18.856], [7.734, 4.291, 24.236], [9.52, 1.614, 19.99], [2.256, 3.701, 19.683], [0.729, 1.844, 24.177], [9.483, 3.141, 23.811], [5.906, 6.904, 20.152], [5.987, 4.61, 22.417], [4.321, 8.34, 19.991], [7.736, 5.729, 22.707], [4.061, 5.813, 20.57], [2.014, 8.871, 18.714], [2.489, 8.388, 23.8], [0.739, 5.723, 22.704], [2.199, 2.121, 16.573], [7.864, 2.007, 18.446], [2.495, 7.135, 22.215], [7.728, 1.848, 24.18], [4.243, 7.097, 24.172], [9.487, 4.614, 22.424], [2.494, 7.295, 20.033], [4.235, 0.477, 22.699], [0.767, 4.515, 18.264], [7.787, 0.662, 20.627], [7.669, 5.964, 20.61], [0.846, 0.833, 20.592], [0.744, 7.094, 24.171], [2.938, 2.22, 14.713], [2.487, 4.608, 22.414], [9.486, 8.392, 23.804], [2.565, 6.153, 18.371], [9.73, 5.72, 18.305], [0.737, 9.535, 24.23], [6.301, 7.296, 17.192], [3.976, 9.723, 18.538], [0.742, 6.281, 20.478], [2.484, -0.64, 22.411], [0.734, 0.476, 22.704], [2.485, 3.14, 23.807], [8.672, 2.767, 15.13], [5.988, 7.138, 22.215], [5.811, 0.43, 14.52], [1.11, 5.913, 16.257], [2.938, 1.158, 18.243], [4.186, 0.573, 20.478], [0.377, 2.913, 16.896], [5.175, 3.654, 16.08], [5.576, 1.794, 13.878], [2.839, 3.957, 17.2], [6.113, 9.908, 13.343], [2.574, 9.96, 14.532], [8.584, 4.186, 13.857], [4.446, 8.153, 17.246], [8.486, 9.144, 14.752], [0.978, 0.11, 13.447], [9.354, 5.634, 14.857], [1.712, 0.113, 16.272], [3.239, 5.311, 14.327], [6.064, 4.865, 15.782], [7.106, 7.866, 18.897], [4.368, 3.444, 14.013], [3.089, 6.579, 16.295], [9.008, 1.739, 16.808], [5.117, 6.123, 15.786], [4.997, 2.98, 19.497], [6.467, 4.572, 14.319]]}, "run_times": ["melt and quench of 2 cells with the learned potential PET-MAD, 64 runs (169 atoms): 2,249 to 5,240 s each on 4 vCPUs (AMD EPYC, Intel Xeon).", "r²SCAN relaxation, 126 runs (169 atoms): 118 to 813 s each on 16 vCPUs (AMD EPYC, Intel Xeon).", "HSE06 single point, 3 runs (169 atoms): 500 to 731 s each on 16 vCPUs (AMD EPYC)."]}